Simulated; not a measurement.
{"formula": "La3BeInS7", "space_group": "P6_3", "property": "relaxed structure and formation energy", "method": {"name": "r²SCAN", "program": "dft", "known_error": "On compounds other than oxides and halides in our tests, it missed measured formation enthalpies by 0.06 eV per atom and volumes by 1.6% on average. Its competing phases and elements may have used any of our builds. Put on one zero, their energies agreed within 0.13 meV per atom in nine of ten, but about one magnetic run in fifty ended in another state."}, "notes": ["A learned potential took the relaxation's first steps, and DFT finished it. No distortion of lower symmetry was looked for, except any that an order of spins or orbitals brings, so the crystal may be unstable against one.", "The hull is built from a list of measured and predicted phases of these elements, in the same method. Most of those were relaxed by a learned potential and then loosely by DFT, which in a few left the potential's cell as it was.", "A label such as S1 counts that element's sites, in the structure's order.", "Our list of phases has no other structure of this formula, so none was compared.", "The gap in r²SCAN is typically 20 to 30% too narrow, by our tests."], "values": {"formation_energy_eV_per_atom": -1.872, "energy_above_hull_meV_per_atom": 76, "cohesive_energy_eV_per_atom": 5.09, "band_gap_eV": 2.05, "gap_is_direct": false, "least_direct_gap_eV": 2.12, "density_g_per_cm3": 4.54, "volume_Å3_per_atom": 23.33, "magnetic_order": "none", "dimensions_of_bonding": 3, "is_polar": true, "nearest_neighbours_Å": {"Be–S": 2.14, "In–S": 2.59, "La–S": 2.79}, "neighbours": {"La": "8 S (7 at 2.79 to 3.12 and 1 at 3.71 Å) and 1 Be at 3.56 Å [1 more S at 4.44 Å]", "Be": "4 S (3 at 2.14 and 1 at 2.15 Å) [BeS₄ tetrahedron]", "In": "6 S (3 at 2.59 and 3 at 2.65 Å) and 2 In at 3.11 Å [InS₆ octahedron]", "S1": "1 Be at 2.15 Å and 3 La at 2.89 Å", "S2": "2 In at 2.59 and 2.65 Å (73° apart) and 4 La (1 at 3.07, 2 at 3.12 and 1 at 3.71 Å)", "S3": "1 Be at 2.14 Å and 3 La (1 at 2.79, 1 at 2.94 and 1 at 3.00 Å)"}, "shortest_distances_of_other_pairs_Å": {"La–In": 3.76}, "lowest_mixture_of_other_formulas": [{"formula": "La3InS6", "space_group": "P2_12_12", "share_of_atoms": 0.833, "formation_energy_eV_per_atom": -2.094, "structure_is_from": "the Materials Project"}, {"formula": "BeS", "space_group": "F-43m", "share_of_atoms": 0.167, "formation_energy_eV_per_atom": -1.222, "structure_is_from": "the Materials Project"}], "energy_above_that_mixture_meV_per_atom": 76}, "structure": {"cell": {"a": 10.202, "c": 6.213}, "sites": [["La", "6c", 0.1416, 0.3947, 0], ["Be", "2b", "1/3", "2/3", 0.4124], ["In", "2a", 0, 0, 0.2943], ["S", "2b", "1/3", "2/3", 0.759], ["S", "6c", 0.0871, 0.2364, 0.5525], ["S", "6c", 0.1133, 0.5916, 0.282]], "relaxed_in": "r²SCAN", "before_relaxation": {"source": "a calculated one from the Materials Project", "space_group": "P6_3", "cell": {"a": 10.245, "c": 6.153}, "sites": [["La", "6c", 0.1365, 0.3934, 0], ["Be", "2b", "1/3", "2/3", 0.4125], ["In", "2a", 0, 0, 0.2659], ["S", "2b", "1/3", "2/3", 0.7612], ["S", "6c", 0.0816, 0.2382, 0.5213], ["S", "6c", 0.1148, 0.5948, 0.2807]]}}, "notes_on_the_results": {"notes": ["Through its 8 S, La shares faces with 2 La and 2 In, edges with 4 La and 1 Be, and corners with 6 La, 2 Be and 2 In. Through its 4 S, Be shares edges with 3 La, and corners with 6 La. Through its 6 S, In shares faces with 6 La and 2 In, and corners with 6 La.", "The formation energy is relative to double hcp La, hcp Be, tetragonal In and orthorhombic S₈.", "The relaxed crystal is itself among the listed phases, one from the Materials Project, and the Materials Project or the COD lists a sample in its space group.", "No moments survive from a start with parallel spins.", "The band gap is indirect, from Γ to K. The least direct gap lies at a point near k = (0, 0, 0.14). Here k is in the reciprocal axes of the conventional cell."]}, "run_times": {"relaxation_and_ground_state": ["r²SCAN single point (24 atoms, 36 k-points, spin-polarised): 49 s on 4 vCPUs (AMD EPYC).", "r²SCAN single point (24 atoms, 96 k-points): 15 s on 16 vCPUs (AMD EPYC).", "r²SCAN relaxation (24 atoms, 36 k-points, 6 steps): 24 s on 16 vCPUs (AMD EPYC).", "r²SCAN single point with band energies, 2 runs (24 atoms, 36 k-points): 25 s (bands at 30 k-points) and 29 s (bands at 36 k-points) on 16 vCPUs (AMD EPYC).", "Together these used 28 vCPU-minutes."]}}